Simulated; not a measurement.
{"case": "Ga in place of Si at the interface of SiO₂ on Si(111), graded model", "method": "The results below are calculated by density functional theory, and not measured. Each follows the name of its functional. The learned potential PET-MAD relaxed 261 starting structures. From its lowest and displacements of the best, r²SCAN in our DFT code (PAW, 500 eV, Gaussian smearing of 0.1 eV) relaxed 29 to 0.02 eV/Å on a shifted 3×3 k-mesh, and gave the listed sites' values on 6×6. The slab has a dipole correction. Its two ends are held, at the distance that PET-MAD's relaxation or else the clean cell gave, unless r²SCAN's stress across it was over 0.3 GPa and so reset that. HSE06, also in our DFT code, ran on the whole cell at r²SCAN's structures. Its value is its difference from r²SCAN on 3×3, added to r²SCAN's. Taking that on 2×2 instead moves the energies and shifts that are given by up to 0.01 eV. For the lower density, only each region's lowest site, and any undistorted rival of a distorted one, were relaxed again by r²SCAN in a wider cell, with spin where they had it and values on 3×3. The meshes leave a change of under about 0.03 eV between the densities unresolved. A site has spin only where a moment is given. Nothing has spin–orbit coupling.", "check_against_measurements": "This method failed its check against measurements: at Si/SiO₂, r²SCAN missed six segregation energies from silicon's interior by 0.46 eV (root mean square), binding all five donors and acceptors 0.4 to 0.5 eV too weakly, and HSE06 did no better. Four energies that involve the oxide's interior put the dopant 2.5 to 4.6 eV too high there, and five potential steps missed measured changes in the band offset, mostly at unknown densities of dopant, by 1.06 eV, against 0.64 eV for guessing no change. No measurement tested the offsets themselves, which site is lowest, or any interface but SiO₂ on Si and on SiC.", "numerical_checks": "In 13 cases at insulators, r²SCAN single points in VASP came within 0.06 eV of our DFT code's for one segregation energy each and any shift, and a finer k-mesh moved those by up to 0.03 eV. A longer search found one lower site for that energy, of N by 0.18 eV, and a form of Se in Si that only a dense sheet can take.", "limits": "This is one ordered interface at 0 K, with one dopant atom in each cell. It has no steps, dislocations, vacancies, clusters or second phases, which can dominate a real sample, and nothing tests whether so much of the dopant would dissolve.", "interface": "Calculated figures here are r²SCAN's, unless another method is named. The slab has 31 Å of Si(111), at r²SCAN's lattice constant (a = 5.444 Å), under 14 Å of SiO₂. The oxide is one small network of SiO₄ tetrahedra, of about 2.1 g/cm³ on average, which stands in for the glass but repeats with the cell. The middle of its widest cage is about 3.1 Å from the nearest atom. No bond dangles, and hydrogen closes both outer faces. The cell has four Si atoms that bond both to O and to the semiconductor, with which they are counted. They lie over 2.3 Å of height, and of them two have one O neighbour and two have three O neighbours. One O atom bridges two of them. It is from 256 networks that were annealed by switching bonds under a model of springs. Of the denser ones with this bonding, the learned potential PET-MAD picked and annealed four of low energy, and r²SCAN's energies chose among those. A real interface has many local structures, and this is only one. It was relaxed in r²SCAN with its top free, and its outer atoms at both ends are held from then on. Two dozen coolings of 3 ps with PET-MAD, which began at 700 to 1900 K, all returned to it.", "definitions": "The segregation energy is that of the cell with Ga on the lowest site found at the interface, less that with it on the lowest found in one side's interior, both in place of Si. It is negative where the dopant prefers the interface, which reaches from about 3.8 Å under the boundary to 3.1 Å over it. The boundary is the height at which Si, below, meets SiO₂. The energies in sites count from that lowest site at the interface. Every cell is neutral and has one dopant, so in an interior too the dopants form a sheet. Its carriers can pass to the other side, 1 to 2 nm away, so that reference isn't a bulk crystal's at a set Fermi level. The shift, or potential step, is the rise that the dopant gives to the bands of SiO₂ against those of Si, from the electrostatic potential at each side's deep atoms. Ga was also tried in place of O or as an interstitial, with DFT only where the potential put that near the lowest. Sites that replace different atoms are compared at the chemical potentials that the crystals Si and SiO₂ set, which is the oxygen-poor limit, with silica or germania in the quartz form.", "warnings": ["Some of these results are doubtful; see the notes after them."], "dopant_density_in_1e14_per_cm2": 1.95, "segregation_energy_eV": {"from the interior of Si": {"r2SCAN": -0.05, "HSE06": -0.06}, "from the interior of SiO₂": {"r2SCAN": null, "HSE06": null}}, "potential_step_eV": {"r2SCAN": 0.24, "HSE06": 0.17}, "lowest_site_at_the_interface": {"relaxed_in": "r2SCAN", "place": "the third atomic layer of Si", "sort": "in place of Si", "height_over_the_boundary_A": -2.6, "neighbours": "4 Si at 2.39 to 2.41 Å", "replaces_atom": 7}, "partition_energy_eV": {"inside SiO₂ less inside Si": {"r2SCAN": null, "HSE06": null}}, "at_a_lower_density_in_r2SCAN": {"dopant_density_in_1e14_per_cm2": 0.49, "segregation_energy_eV": {"from the interior of Si": -0.01, "from the interior of SiO₂": null}, "potential_step_eV": 0.15, "neighbours_at_the_interface": "4 Si at 2.36 to 2.41 Å"}, "sites": [{"relaxed_in": "r2SCAN", "place": "the interior of Si", "sort": "in place of Si", "height_over_the_boundary_A": -14.4, "neighbours": "4 Si at 2.38 to 2.39 Å", "replaces_atom": 33, "counts_as_the_interface": false, "energy_eV": {"r2SCAN": 0.05, "HSE06": 0.06}}, {"relaxed_in": "r2SCAN", "place": "the sixth atomic layer of Si", "sort": "in place of Si", "height_over_the_boundary_A": -8.1, "neighbours": "4 Si at 2.37 to 2.39 Å", "replaces_atom": 17, "counts_as_the_interface": false, "energy_eV": {"r2SCAN": 0.04}, "raises_the_upper_ends_levels_against_the_lowers_by_eV": {"r2SCAN": 0.14}}, {"relaxed_in": "r2SCAN", "place": "the third atomic layer of Si", "sort": "in place of Si", "height_over_the_boundary_A": -2.7, "neighbours": "4 Si at 2.38 to 2.41 Å", "replaces_atom": 5, "counts_as_the_interface": true, "energy_eV": {"r2SCAN": 0.05, "HSE06": 0.05}, "potential_step_eV": {"r2SCAN": 0.14, "HSE06": 0.07}}, {"relaxed_in": "r2SCAN", "place": "the third atomic layer of Si", "sort": "in place of Si", "height_over_the_boundary_A": -2.6, "neighbours": "4 Si at 2.39 to 2.41 Å", "replaces_atom": 7, "counts_as_the_interface": true, "energy_eV": {"r2SCAN": 0.0, "HSE06": 0.0}, "potential_step_eV": {"r2SCAN": 0.24, "HSE06": 0.17}}, {"relaxed_in": "r2SCAN", "place": "the second atomic layer of Si", "sort": "in place of Si", "height_over_the_boundary_A": -1.8, "neighbours": "4 Si at 2.36 to 2.42 Å", "replaces_atom": 93, "counts_as_the_interface": true, "energy_eV": {"r2SCAN": 0.15}, "potential_step_eV": {"r2SCAN": 0.41}}, {"relaxed_in": "r2SCAN", "place": "the first atomic layer of Si", "sort": "in place of Si", "height_over_the_boundary_A": -1.8, "neighbours": "1 O at 1.82 Å and 3 Si at 2.43 Å", "replaces_atom": 85, "counts_as_the_interface": true, "energy_eV": {"r2SCAN": 0.38}, "potential_step_eV": {"r2SCAN": 0.56}}, {"relaxed_in": "r2SCAN", "place": "the interior of SiO₂", "sort": "in place of Si", "height_over_the_boundary_A": 5.9, "neighbours": "4 O at 1.78 to 1.84 Å", "replaces_atom": 4, "moment_muB": {"r2SCAN": 0.6}, "counts_as_the_interface": false, "energy_eV": {"r2SCAN": 4.62}, "raises_the_upper_ends_levels_against_the_lowers_by_eV": {"r2SCAN": 2.39}}, {"relaxed_in": "r2SCAN", "place": "the interior of SiO₂", "sort": "in place of Si", "height_over_the_boundary_A": 6.5, "neighbours": "4 O at 1.79 to 1.84 Å", "replaces_atom": 89, "moment_muB": {"r2SCAN": 0.6}, "counts_as_the_interface": false, "energy_eV": {"r2SCAN": 4.66}, "raises_the_upper_ends_levels_against_the_lowers_by_eV": {"r2SCAN": 2.39}}, {"relaxed_in": "r2SCAN", "place": "the interior of SiO₂", "sort": "as an interstitial", "height_over_the_boundary_A": 9.6, "neighbours": "2 O at 2.67 to 3.05 Å and 1 Si at 3.89 Å", "moment_muB": {"r2SCAN": 0.8}, "counts_as_the_interface": false, "energy_eV": {"r2SCAN": 1.77}, "raises_the_upper_ends_levels_against_the_lowers_by_eV": {"r2SCAN": -1.71}}], "change_in_an_electrons_potential_energy": {"about": "In r²SCAN, with the dopant on that lowest site: the median over the other atoms in slices of 4 Å, against the deep atoms of Si.", "height_over_the_boundary_A": [-31, -26, -22, -18, -14, -9, -5, -2, 2, 6, 9, 13], "eV": [-0.01, -0.01, 0.0, 0.01, 0.04, 0.07, 0.1, 0.13, 0.24, 0.24, 0.24, 0.24]}, "why_null": ["For r²SCAN's segregation energy from SiO₂, HSE06's segregation energy from SiO₂, r²SCAN's partition energy, HSE06's partition energy and the lower density's energy from SiO₂: inside SiO₂ the dopant trades charge with Si, so that its energy there is largely that of charging the slab, and depends on its depth."], "structures": {"about": "Cartesian positions in Å, both relaxed in r²SCAN. The doped one has the lowest site at the interface, and began from PET-MAD's relaxed structure. Atoms count from 1.", "cell": [[7.6995, 0.0, 0.0], [-3.8497, 6.668, 0.0], [0.0, 0.0, 60.2176]], "boundary_z": 38.9, "held_atoms": [73, 74, 75, 76, 77, 78, 79, 80, 81, 82, 83, 84, 88, 96, 98, 102, 103, 104, 105, 108, 119, 133, 134, 135], "clean": ["Si 3.789 2.244 37.041", "Si -1.295 5.736 52.048", "Si -1.685 6.192 42.658", "Si 0.857 3.783 44.767", "Si 0.052 4.453 36.279", "Si 3.838 4.460 36.265", "Si 5.787 1.191 36.308", "Si 1.938 1.031 36.270", "Si 0.026 4.449 33.906", "Si 3.858 4.452 33.897", "Si 5.790 1.135 33.926", "Si 1.940 1.076 33.901", "Si 3.856 2.221 33.125", "Si 1.939 5.578 33.122", "Si -1.907 5.536 33.100", "Si 0.024 2.221 33.125", "Si 3.861 2.222 30.768", "Si 1.938 5.566 30.765", "Si -1.909 5.547 30.750", "Si 0.017 2.223 30.769", "Si 0.015 0.002 29.978", "Si 1.938 3.340 29.984", "Si -1.912 3.325 29.975", "Si 3.861 0.002 29.975", "Si 0.012 0.001 27.621", "Si 1.936 3.336 27.625", "Si -1.913 3.329 27.619", "Si 3.861 0.001 27.619", "Si 0.010 4.445 26.836", "Si 3.861 4.446 26.837", "Si 5.786 1.109 26.831", "Si 1.935 1.114 26.836", "Si 0.009 4.445 24.479", "Si 3.859 4.445 24.479", "Si 5.784 1.110 24.475", "Si 1.934 1.113 24.479", "Si 3.859 2.223 23.692", "Si 1.934 5.556 23.692", "Si -1.916 5.558 23.694", "Si 0.009 2.223 23.692", "Si 3.858 2.223 21.335", "Si 1.933 5.556 21.335", "Si -1.917 5.557 21.336", "Si 0.008 2.223 21.335", "Si 0.007 0.001 20.550", "Si 1.932 3.334 20.549", "Si -1.918 3.335 20.550", "Si 3.857 0.001 20.550", "Si 0.006 0.000 18.193", "Si 1.931 3.334 18.192", "Si -1.919 3.335 18.193", "Si 3.855 0.001 18.193", "Si 0.005 4.446 17.407", "Si 3.855 4.446 17.407", "Si 5.780 1.112 17.407", "Si 1.930 1.112 17.407", "Si 0.004 4.446 15.050", "Si 3.853 4.446 15.050", "Si 5.778 1.112 15.050", "Si 1.928 1.112 15.050", "Si 3.853 2.223 14.264", "Si 1.928 5.557 14.264", "Si -1.922 5.557 14.264", "Si 0.003 2.223 14.264", "Si 3.851 2.223 11.908", "Si 1.926 5.557 11.908", "Si -1.923 5.557 11.908", "Si 0.001 2.223 11.908", "Si -3.849 6.669 11.122", "Si 1.926 3.335 11.122", "Si -1.924 3.335 11.122", "Si 0.001 6.669 11.122", "Si 0.000 0.000 8.771", "Si 1.925 3.334 8.771", "Si -1.925 3.334 8.771", "Si 3.850 0.000 8.771", "Si 0.000 4.445 7.985", "Si 3.850 4.445 7.985", "Si 5.775 1.111 7.985", "Si 1.925 1.111 7.985", "H 0.000 4.445 6.500", "H 3.850 4.445 6.500", "H 5.775 1.111 6.500", "H 1.925 1.111 6.500", "Si -1.904 5.469 37.110", "Si 3.105 3.646 46.582", "Si 1.947 5.629 37.051", "Si 0.080 0.818 52.317", "Si -2.746 5.653 45.387", "Si -0.093 1.109 43.765", "Si 3.566 2.228 39.372", "Si 1.337 6.177 42.765", "Si 0.084 2.233 37.060", "Si -0.803 4.765 47.230", "Si 5.786 0.023 39.936", "Si 1.693 5.577 51.479", "Si 1.680 5.871 48.412", "Si 5.804 2.817 51.201", "Si 5.242 2.240 48.218", "Si 0.310 2.206 39.399", "Si -1.910 4.358 40.043", "H 4.906 2.483 52.315", "H 0.330 1.313 53.677", "H -1.383 5.410 53.483", "H 1.671 4.153 51.835", "O -0.533 3.471 40.025", "O -1.376 3.331 47.708", "O 0.215 6.229 51.703", "O 5.087 2.383 49.819", "O 5.704 0.724 47.874", "O -1.918 5.229 41.394", "O 1.965 5.642 38.703", "O 1.986 2.980 45.621", "O 3.679 0.086 42.663", "O 2.537 4.843 47.514", "O -1.851 5.404 44.061", "O 4.409 3.483 40.011", "O 1.441 4.862 43.708", "O 2.789 6.329 52.411", "O 1.941 2.199 39.789", "O 1.048 0.706 42.669", "O 3.819 2.529 47.499", "O 0.120 5.420 48.374", "O 1.867 5.801 41.282", "O -1.902 5.364 38.763", "O -1.954 5.821 46.794", "O -0.049 2.699 43.995", "O 4.413 0.911 39.868", "O 6.118 0.715 43.301", "O 4.131 4.284 45.526", "O 0.046 4.585 45.885", "O 2.169 5.783 49.944", "O -0.477 2.026 51.377", "O -1.619 4.412 51.168", "O 1.471 0.231 51.704", "O 7.172 0.895 39.934", "O 0.210 0.306 45.146"], "doped": ["Si 3.770 2.234 37.059", "Si -1.295 5.736 52.049", "Si -1.679 6.186 42.643", "Si 0.866 3.777 44.759", "Si 0.068 4.412 36.247", "Si 3.841 4.429 36.235", "Ga 5.791 1.199 36.244", "Si 1.948 1.022 36.244", "Si 0.039 4.424 33.876", "Si 3.859 4.426 33.868", "Si 5.797 1.117 33.858", "Si 1.947 1.059 33.874", "Si 3.860 2.199 33.065", "Si 1.947 5.562 33.062", "Si -1.901 5.515 33.071", "Si 0.032 2.199 33.065", "Si 3.857 2.209 30.712", "Si 1.945 5.536 30.710", "Si -1.902 5.528 30.715", "Si 0.034 2.209 30.713", "Si 0.024 -0.018 29.931", "Si 1.945 3.321 29.906", "Si -1.904 3.307 29.930", "Si 3.868 -0.017 29.929", "Si 0.021 -0.017 27.572", "Si 1.944 3.320 27.555", "Si -1.906 3.314 27.572", "Si 3.867 -0.016 27.571", "Si 0.016 4.430 26.780", "Si 3.872 4.430 26.780", "Si 5.794 1.093 26.784", "Si 1.944 1.095 26.779", "Si 0.014 4.432 24.423", "Si 3.868 4.432 24.423", "Si 5.791 1.096 24.427", "Si 1.941 1.096 24.423", "Si 3.867 2.209 23.639", "Si 1.941 5.542 23.639", "Si -1.909 5.544 23.634", "Si 0.016 2.209 23.639", "Si 3.863 2.211 21.282", "Si 1.938 5.545 21.282", "Si -1.911 5.546 21.278", "Si 0.013 2.211 21.282", "Si 0.012 -0.011 20.494", "Si 1.938 3.323 20.496", "Si -1.912 3.323 20.494", "Si 3.863 -0.010 20.494", "Si 0.010 -0.008 18.138", "Si 1.935 3.326 18.138", "Si -1.915 3.326 18.137", "Si 3.860 -0.008 18.137", "Si 0.010 4.437 17.352", "Si 3.859 4.438 17.352", "Si 5.784 1.104 17.351", "Si 1.934 1.103 17.352", "Si 0.007 4.440 14.995", "Si 3.856 4.440 14.995", "Si 5.781 1.106 14.994", "Si 1.931 1.106 14.995", "Si 3.856 2.218 14.209", "Si 1.931 5.552 14.209", "Si -1.919 5.552 14.209", "Si 0.006 2.218 14.209", "Si 3.853 2.220 11.853", "Si 1.928 5.554 11.853", "Si -1.922 5.554 11.853", "Si 0.003 2.220 11.852", "Si -3.847 6.666 11.067", "Si 1.928 3.332 11.066", "Si -1.922 3.332 11.067", "Si 0.003 6.666 11.067", "Si 0.000 0.000 8.715", "Si 1.925 3.334 8.715", "Si -1.925 3.334 8.715", "Si 3.850 0.000 8.715", "Si 0.000 4.445 7.930", "Si 3.850 4.445 7.930", "Si 5.775 1.111 7.930", "Si 1.925 1.111 7.930", "H 0.000 4.445 6.445", "H 3.850 4.445 6.445", "H 5.775 1.111 6.445", "H 1.925 1.111 6.445", "Si -1.893 5.444 37.088", "Si 3.110 3.644 46.579", "Si 1.956 5.603 37.057", "Si 0.080 0.818 52.317", "Si -2.740 5.646 45.373", "Si -0.085 1.103 43.751", "Si 3.564 2.215 39.384", "Si 1.344 6.172 42.757", "Si 0.115 2.209 37.081", "Si -0.800 4.763 47.220", "Si 5.795 0.006 39.926", "Si 1.693 5.577 51.479", "Si 1.684 5.870 48.408", "Si 5.804 2.817 51.201", "Si 5.245 2.240 48.217", "Si 0.333 2.190 39.413", "Si -1.898 4.336 40.036", "H 4.906 2.483 52.315", "H 0.330 1.313 53.677", "H -1.383 5.410 53.483", "H 1.671 4.153 51.835", "O -0.522 3.451 40.033", "O -1.376 3.334 47.706", "O 0.215 6.229 51.703", "O 5.088 2.383 49.819", "O 5.710 0.725 47.874", "O -1.905 5.232 41.371", "O 1.974 5.603 38.706", "O 1.992 2.977 45.618", "O 3.685 0.079 42.657", "O 2.543 4.844 47.509", "O -1.851 5.392 44.042", "O 4.421 3.464 40.019", "O 1.452 4.862 43.706", "O 2.789 6.329 52.411", "O 1.953 2.172 39.843", "O 1.053 0.698 42.654", "O 3.821 2.527 47.499", "O 0.124 5.420 48.363", "O 1.875 5.790 41.277", "O -1.889 5.322 38.736", "O -1.946 5.822 46.779", "O -0.035 2.694 43.981", "O 4.422 0.893 39.854", "O 6.124 0.714 43.287", "O 4.139 4.277 45.522", "O 0.046 4.574 45.875", "O 2.168 5.780 49.943", "O -0.477 2.026 51.377", "O -1.619 4.412 51.168", "O 1.471 0.231 51.704", "O 7.182 0.873 39.922", "O 0.215 0.299 45.131"]}, "notes_on_the_results": {"warnings": ["The doped cell has a partly filled band. So its step includes the band bending in Si by any carriers that balance the dopant's charge, and isn't a change in the band offset."]}, "run_times": ["r²SCAN relaxation in our DFT code, 32 runs (137 to 138 atoms): 70 to 899 s each on 16 vCPUs (AMD EPYC).", "search of the dopant's sites with the learned potential PET-MAD (137 atoms): 453 s on 16 vCPUs (AMD EPYC).", "r²SCAN single point in our DFT code, 22 runs (2 to 137 atoms): 4 to 227 s each on 16 vCPUs (AMD EPYC).", "r²SCAN single point in our DFT code, 6 runs (137 to 548 atoms): 180 to 655 s each on 32 vCPUs (AMD EPYC).", "HSE06 single point in our DFT code, 8 runs (137 atoms): 66 to 201 s each on 16 vCPUs (AMD EPYC).", "r²SCAN relaxation in our DFT code, 3 runs (548 atoms): 217 to 774 s each on 32 vCPUs (AMD EPYC).", "r²SCAN band edges of a bulk crystal in our DFT code, 2 runs (2 atoms): 4 to 5 s each on 16 vCPUs (AMD EPYC).", "HSE06 band edges of a bulk crystal in our DFT code (2 atoms): 6 s on 16 vCPUs (AMD EPYC)."]}